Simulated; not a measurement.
{"formula": "LaRu2Zn3", "space_group": "P6/mmm", "property": "plasma frequency and Fermi velocity", "method": {"name": "r²SCAN", "program": "The DFT code and BoltzTraP2 26.3.1", "known_error": "In our tests on 28 metals, its plasma frequencies missed the measured ones by 13% in the median and were mostly too high, most of all in the magnets Fe and FeSn, at 1.7 and 2.6 times the measured."}, "notes": ["BoltzTraP2 interpolated the bands from 1040 irreducible k-points. The sums over the Fermi surface are at 300 K, without spin–orbit coupling. The plasma frequency is Drude's, unscreened. All electrons are taken to have one mean free path λ, which isn't calculated. Correlations that make electrons heavier are left out."], "structure": {"cell": {"a": 5.273, "c": 4.264}, "sites": [["La", "1a", 0, 0, 0], ["Ru", "2c", "1/3", "2/3", 0], ["Zn", "3g", 0.5, 0, 0.5]], "relaxed_in": "r²SCAN", "starting_structure": "a calculated one from the Alexandria database"}, "values": {"plasma_frequency_eV": 4.05, "rms_fermi_velocity_1e5_m_per_s": 4.23, "resistivity_times_mean_free_path_1e-16_ohm_m2": 14.2, "lowest_plasma_frequency_eV": 2.81, "highest_plasma_frequency_eV": 5.78, "resistivity_times_mean_free_path_along_best_axis_1e-16_ohm_m2": 7.43, "resistivity_times_mean_free_path_along_worst_axis_1e-16_ohm_m2": 25.9}, "ground_state": {"method": "r²SCAN", "program": "dft", "energy_above_hull_meV_per_atom": 90, "magnetic_order": "none"}, "notes_on_the_results": {"notes": ["The plasma frequency is 2.81 eV in the ab plane and 5.78 along c, with a root mean square of 4.05. On their own k-mesh, these sums have 0.60 states per eV and atom at the Fermi level.", "The resistivity times λ is 25.9 × 10⁻¹⁶ Ω m² in the ab plane and 7.43 along c, with a harmonic mean of 14.2."]}, "run_times": {"this_property": ["r²SCAN single point with band energies, 5 runs (6 atoms, 576 k-points): from 10 s (bands at 72 k-points) to 20 s (bands at 320 k-points) on 4 vCPUs (AMD EPYC), summing to 77 s.", "r²SCAN single point with band energies, 2 runs (6 atoms, 576 k-points): 7 s (bands at 432 k-points) and 11 s (bands at 1,040 k-points) on 16 vCPUs (AMD EPYC).", "BoltzTraP2, band interpolation and Boltzmann transport, 4 runs (6 atoms, 6 bands): from 6 s (72 irreducible k-points) to 22 s (1,040 irreducible k-points) on 4 vCPUs (AMD EPYC), summing to 47 s.", "Together these used 13 vCPU-minutes."]}}